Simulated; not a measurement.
{"formula": "LaCe2I6", "space_group": "P-1", "property": "effective masses", "method": {"name": "r²SCAN+rVV10 without spin–orbit coupling or phonons, as the bare bands' conductivity masses, averaged over each edge's carriers at 300 K", "program": "The DFT code and BoltzTraP2 26.3.1"}, "notes": ["A carrier's mass is the harmonic mean over directions.", "The distance to the next band is the least at one k-point, among the states within 0.1 eV of the edge.", "A density-of-states mass is that of one band with both spins which would hold as many carriers.", "Spin–orbit coupling on its heavy atoms can change the masses markedly.", "The moments are held in their order, which a real crystal may have lost at 300 K. Another order, even of nearly the same energy, can halve or double a heavy mass.", "Values are capped at 50 mₑ. A heavier mass is only rough, and the interpolation's noise can make it far too light.", "Coordinates of k are in the reciprocal axes of the conventional cell.", "The remaining notes are on the crystal's structure and ground state.", "r²SCAN leaves the 4f electron of trivalent Ce at the Fermi level, which can make an insulator a metal. A partly filled 4f shell has several states in r²SCAN, and a calculation can end in one that is up to 0.1 eV per atom above the lowest.", "Beside the open 4f shell of trivalent Ce, Eu or Yb, the gap in r²SCAN+rVV10 usually opens at the 4f levels, and was 4 to 8 times too narrow in our tests on five oxides.", "r²SCAN+rVV10 can choose the wrong magnetic order, or give one to a crystal that really has none."], "caution": "Some of these results are doubtful; see the notes after them.", "values": {"electron_mass_mₑ": 40, "electron_masses_by_direction_mₑ": {"at 4° from a": 19, "at 14° from the normal to the ab plane": "over 50", "at 19° from b": "over 50"}, "electron_mass_within_layers_mₑ": 29, "electron_density_of_states_mass_mₑ": 10, "effective_density_of_conduction_states_at_300_K_per_cm3": 8e+20, "conduction_bottom_at": "zone-boundary point k = (0, 0, 0.5)", "distance_to_the_next_conduction_band_of_its_spin_eV": 0.01, "distance_to_the_conduction_bottom_of_the_other_spin_eV": 0.1, "hole_mass_mₑ": 2.9, "hole_masses_by_direction_mₑ": {"at 6° from [011]": 1.4, "at 6° from the normal to the bc plane": 3.3, "at 15° from [01−1]": "over 50"}, "hole_mass_within_layers_mₑ": 2.0, "hole_density_of_states_mass_mₑ": 2.7, "effective_density_of_valence_states_at_300_K_per_cm3": 1.1e+20, "valence_top_at": "zone-boundary point k = (0.5, 0, −0.5)", "distance_to_the_next_valence_band_of_its_spin_eV": 0.29, "distance_to_the_valence_top_of_the_other_spin_eV": 0.18}, "structure": {"cell": {"a": 8.496, "b": 8.753, "c": 11.395, "alpha": 99.93, "beta": 111.49, "gamma": 104.44}, "sites": [["La", "2i", 0.2138, 0.4986, 0.0005], ["Ce", "2i", 0.2286, 0.1332, 0.6413], ["Ce", "2i", 0.2677, 0.8619, 0.355], ["I", "2i", 0.0801, 0.4374, 0.685], ["I", "2i", 0.0838, 0.1451, 0.3416], ["I", "2i", 0.1043, 0.8235, 0.037], ["I", "2i", 0.4131, 0.2237, 0.9655], ["I", "2i", 0.4156, 0.8554, 0.6578], ["I", "2i", 0.4242, 0.563, 0.3164]], "relaxed_in": "r²SCAN+rVV10", "starting_structure": "a calculated one from the Alexandria database"}, "ground_state": {"method": "r²SCAN+rVV10", "program": "dft", "energy_above_hull_meV_per_atom": 37, "magnetic_order": "ferromagnetic", "kind_of_order_is_decided_in_this_method": false}, "notes_on_the_results": {"notes": ["Electrons, whose edge lies at the zone-boundary point k = (0, 0, 0.5): 19.0 mₑ at 4° from a, 55 at 14° from the normal to the ab plane and 240 at 19° from b, with a harmonic mean of 40.1. Within the layers the mass runs from 19.0 mₑ at 4° from a to 58 at 14° from [111], with a harmonic mean of 28.6, or 27.6 with the heavier counted as 50. Their density-of-states mass, that of one band with both spins which would hold as many carriers as all their valleys do, is 10.0 mₑ. At the edge's own wavevector, the next band of its spin lies 0.07 eV higher. Among the states within 0.1 eV of the edge, that vertical distance falls to about 0.01 eV. The other spin's edge lies about 0.10 eV higher.", "Holes, whose edge lies at the zone-boundary point k = (0.5, 0, −0.5): 1.39 mₑ at 6° from [011], 3.34 at 6° from the normal to the bc plane and 66 at 15° from [01−1], with a harmonic mean of 2.90. Within the layers the mass runs from 1.39 mₑ at 6° from [011] to 3.34 at 6° from the normal to the bc plane, with a harmonic mean of 1.96. Their density-of-states mass, that of one band with both spins which would hold as many carriers as all their valleys do, is 2.73 mₑ. At the edge's own wavevector, the next band of its spin lies 0.42 eV lower. Among the states within 0.1 eV of the edge, that vertical distance falls to about 0.29 eV. The other spin's edge lies about 0.18 eV lower.", "HSE06 puts the valence top at zone-boundary point k = (−0.5, 0.5, 0.5), so the holes' masses may differ from these.", "HSE06 puts the conduction bottom in the other spin, so the electrons' masses may differ from these.", "The conduction band may be cerium's 4f, which r²SCAN misplaces.", "The remaining notes are on the crystal's structure and ground state.", "The crystal's relaxation began in space group C2/m with 9 atoms in the primitive cell, and didn't keep that symmetry.", "The magnetic order is undecided, since an order that lay near or below parallel spins in rougher runs has no final run on this structure.", "The ground state's band edges weren't searched for again with spin–orbit coupling, so its gap with that may be too wide."], "on_the_method": {"known_error": "We have no test on magnets or on bands as narrow as its electrons', whose masses depend strongly on the functional, and whose real carriers often hop as small polarons."}}, "run_times": {"this_property": ["r²SCAN+rVV10 single point with band energies, 6 runs (18 atoms, 72 k-points, spin-polarised): from 4.9 min (bands at 269 k-points) to 11 min (bands at 320 k-points) on 16 vCPUs (Intel Xeon), summing to 44 min.", "BoltzTraP2, band interpolation and Boltzmann transport (18 atoms, 23 bands, 559 irreducible k-points): 10 s on 4 vCPUs (Intel Xeon).", "Together these used 12 vCPU-hours."]}}